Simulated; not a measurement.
{"material": "amorphous La₂Si₂O₇", "defect": "Zr in place of La", "method": "These results are calculated by density functional theory, in the hybrid HSE06 unless a key names another functional. The film is modelled by 6 periodic cells, with no surface, which were chosen from 8 for a low energy, a wide gap and few dangling bonds. First the learned potential PET-MAD-S 1.6 quenched them from the melt at about 70 K/ps, with springs to keep hot anions from pairing. r²SCAN then aged each by keeping whichever of over 100 local disturbances lowered it, and r²SCAN+rVV10 relaxed it to zero stress. Plain r²SCAN then relaxed its atoms once more. Each site is a random La atom of a cell. The film only relaxes about the defect, and isn't melted or annealed with it, so an impurity that was there during growth may be bonded otherwise. Our plane-wave PAW DFT code relaxed each charge at fixed volume and spin, first in r²SCAN (500 eV) from distorted starts and from the neighbouring charges' structures, and then in HSE06 (450 eV) from the best of those, at Γ. Spin–orbit coupling and zero-point motion are left out. Charged cells have Kumagai and Oba's correction, and vertical levels that of Gake et al., both in our own code, with the film's dielectric constants from perturbation theory in r²SCAN, at Γ in one to three of its cells.", "known_error": "In our tests, mostly on vacancies, H and main-group guests in oxides and nitrides, a site's thermodynamic level in HSE06 moved by 0.05 eV in VASP at the same structures (root mean square), by 0.2 in a cell four times as large, and by 0.2 with 60% more starts, which moved a mean of six sites by 0.1. Most hardly moved, and a few by 1 eV or more. Those starts moved HSE06's vertical levels by 0.4 eV, and formation energies in both HSE06 and r²SCAN by 0.2, apart from two sites in Si₃N₄. Where we compared them, HSE06's gaps of such cells lay from about 1.5 eV under measured ones (SiO₂ and AlN) to about 1 over (Nb₂O₅), so whether a level near an edge is in a real film's gap isn't settled.", "check_against_measurements": "In HSE06, eleven vertical levels in amorphous oxides were 0.9 eV from measured absorption, photoemission and detrapping energies (root mean square), which misses our bar of 0.6, though an absorption also has the attraction that these leave out. The error in a change was 1.2 eV, against 2.1 for predicting none. HSE06's thermodynamic levels in two silicate glasses failed against redox potentials in melts: under 80% of pairs were in order, and changes were worse than predicting none. A melt compensates each charge and these cells don't, and the errors follow the defect's charge, by about 1 eV for each unit.", "definitions": "A level is the Fermi level at which two relaxed charges are equal in energy, whatever barrier lies between them. A vertical level keeps the atoms of its first charge, and has no attraction between electron and hole. Each method's edges are its own highest filled and lowest empty levels of the same cell with nothing added. They can be tail states, and they and the film's own traps can lie on the miscoordinated atoms that a fast quench leaves. U is the level at which a charge gains an electron less that at which it loses one. It is given only at sites where every carrier is on or beside the defect, and the spin on the Zr changes in both steps with no bond between anions made or broken, so its mean needn't be the difference of the mean levels. A carrier counts as spread if under about half of it lies in a sphere of 15 atoms' volume. So small a cell can't hold a shallow, hydrogen-like state. A state with no unpaired electron is spin-restricted. Each method has its own state of each charge, which is the lowest that it found, except that one with a spread carrier has to be 0.7 eV lower to count, and one with a carrier trapped elsewhere 0.5 eV. Charges that weren't tried can be lower, as the film itself can trap further carriers. A bond is any contact within 0.45 Å of the covalent radii's sum that no third atom bridges at over 80°. Formation energies have the Fermi level at the method's own valence edge, and exchange atoms with ω-Zr and double hcp La. They leave out what the glass itself gained, where undoing the defect shows a gain. If the Zr held all the change, its formal valence would be the charge plus 3. An atom's spin or share is that in its Voronoi cell.", "charges_tried": ["+1", "0", "−1"], "site": "3 of 6", "place_angstrom": [2.43, 9.13, 9.3], "bonds_of_the_La_that_was_there_in_r2scan": "O at 2.25, O at 2.36, O at 2.48, O at 2.56, O at 2.63, O at 2.63, O at 2.69, O at 3.11 Å", "the_host_cells_atoms_by_number_of_bonds_in_r2scan": {"La": {"6": 5, "7": 5, "8": 8, "9": 2}, "O": {"2": 6, "3": 41, "4": 23}, "Si": {"4": 20}}, "structure_before_relaxing_made_from_the_r2scan_host": {"lattice_angstrom": [[11.81, 0.289, 0.08], [0.31, 12.136, 0.123], [0.08, 0.119, 11.095]], "positions_angstrom": {"La1": [2.9, 0.61, 9.01], "La2": [9.07, 11.28, 7.89], "La3": [2.31, 6.81, 6.13], "La4": [4.66, 9.2, 4.37], "La5": [11.25, 7.56, 8.66], "La6": [0.6, 5.82, 1.47], "La7": [6.81, 10.69, 10.8], "La8": [9.57, 10.45, 2.65], "La9": [7.9, 5.48, 3.85], "La10": [0.97, 10.53, 6.26], "La11": [8.56, 6.99, 11.6], "La12": [9.14, 1.71, 4.58], "La13": [5.06, 5.18, 8.79], "La14": [9.19, 1.2, 11.03], "La15": [0.87, 11.96, 1.95], "La16": [0.75, 3.51, 7.18], "La17": [5.68, 0.38, 2.59], "La18": [8.43, 3.97, 7.58], "La19": [3.41, 3.12, 1.04], "O20": [3.61, 7.03, 4.22], "O21": [7.1, 0.71, 9.63], "O22": [8.94, 7.86, 9.38], "O23": [3.94, 8.6, 0.26], "O24": [1.64, 11.87, 4.22], "O25": [6.65, 7.6, 4.76], "O26": [5.0, 1.09, 6.69], "O27": [6.82, 0.6, 4.6], "O28": [8.92, 9.14, 4.76], "O29": [3.34, 6.92, 8.65], "O30": [2.51, 10.79, 0.04], "O31": [4.67, 9.29, 6.69], "O32": [6.91, 8.97, 8.21], "O33": [2.03, 9.01, 4.79], "O34": [6.86, 9.89, 3.4], "O35": [3.17, 5.23, 2.19], "O36": [11.98, 10.16, 3.12], "O37": [2.94, 4.69, 10.07], "O38": [4.77, 1.83, 10.42], "O39": [10.56, 5.8, 10.9], "O40": [9.24, 3.58, 9.91], "O41": [4.37, 11.6, 4.32], "O42": [10.91, 11.25, 0.69], "O43": [5.34, 5.19, 3.84], "O44": [10.7, 5.78, 3.21], "O45": [1.29, 7.5, 2.7], "O46": [10.44, 9.49, 6.88], "O47": [10.03, 0.85, 8.82], "O48": [5.5, 2.84, 2.14], "O49": [9.65, 4.89, 5.37], "O50": [5.05, 7.22, 2.17], "O51": [1.03, 3.55, 1.19], "O52": [6.73, 11.1, 6.85], "O53": [10.39, 2.67, 6.82], "O54": [5.1, 10.7, 8.98], "O55": [7.32, 4.92, 1.54], "O56": [7.09, 2.51, 0.25], "O57": [8.72, 7.52, 6.82], "O58": [2.34, 10.97, 8.01], "O59": [1.3, 5.56, 8.09], "O60": [6.45, 3.23, 8.85], "O61": [10.83, 12.27, 6.54], "O62": [1.3, 6.91, 10.31], "O63": [0.58, 4.98, 5.29], "O64": [9.18, 10.7, 10.1], "O65": [11.88, 3.7, 9.9], "O66": [11.14, 1.9, 0.81], "O67": [4.91, 10.83, 1.3], "O68": [2.7, 1.45, 5.34], "O69": [0.65, 1.19, 7.76], "O70": [4.4, 5.44, 6.44], "O71": [7.17, 6.17, 8.38], "O72": [11.66, 9.65, 9.78], "O73": [9.96, 8.83, 0.77], "O74": [7.87, 11.76, 1.43], "O75": [10.86, 7.32, 5.41], "O76": [6.65, 8.42, 11.42], "O77": [1.23, 8.38, 7.42], "O78": [2.95, 1.18, 2.58], "O79": [3.14, 2.72, 7.54], "O80": [4.57, 3.16, 5.2], "O81": [2.78, 9.71, 2.43], "O82": [7.78, 1.22, 6.79], "O83": [5.24, 6.3, 10.8], "O84": [10.06, 0.36, 3.17], "O85": [8.05, 2.83, 2.81], "O86": [6.83, 4.41, 5.77], "O87": [8.32, 7.65, 2.77], "O88": [1.84, 1.67, 10.84], "O89": [10.46, 5.19, 8.32], "Si90": [5.71, 10.0, 7.66], "Si91": [2.77, 0.45, 4.03], "Si92": [7.58, 8.55, 3.9], "Si93": [3.86, 2.16, 6.22], "Si94": [6.98, 3.34, 1.68], "Si95": [10.54, 10.11, 10.84], "Si96": [2.23, 5.96, 9.38], "Si97": [3.55, 10.04, 1.01], "Si98": [6.31, 2.08, 9.98], "Si99": [10.89, 1.29, 7.54], "Si100": [7.85, 7.6, 8.21], "Si101": [5.18, 7.51, 0.56], "Si102": [0.5, 2.51, 0.08], "Si103": [10.47, 4.58, 9.84], "Si104": [1.49, 8.96, 3.25], "Si105": [4.2, 6.11, 3.05], "Si106": [10.94, 5.74, 4.8], "Si107": [9.76, 8.39, 5.94], "Si108": [5.27, 4.61, 5.38], "Si109": [6.45, 0.54, 6.17], "Zr110": [2.43, 9.13, 9.3]}}, "gap_in_hse06_ev": 5.94, "gap_in_r2scan_ev": 4.68, "levels": [{"charges": "+1/0", "above_valence_edge_in_hse06_ev": 4.97, "below_conduction_edge_in_hse06_ev": 0.97, "above_valence_edge_in_r2scan_ev": 4.17}, {"charges": "0/−1", "above_valence_edge_in_hse06_ev": 5.79, "below_conduction_edge_in_hse06_ev": 0.15, "above_valence_edge_in_r2scan_ev": 4.93}], "vertical_levels": [{"from_charge": "0", "to_charge": "+1", "above_valence_edge_in_hse06_ev": 3.6, "below_conduction_edge_in_hse06_ev": 2.34}, {"from_charge": "−1", "to_charge": "0", "above_valence_edge_in_hse06_ev": 4.29, "below_conduction_edge_in_hse06_ev": 1.65}], "u_by_charge_in_hse06_ev": {"0": 0.82}, "states_in_hse06": [{"charge": "+1", "unpaired_electrons": 0, "lowest_of_the_charges_tried_at_fermi_levels": "below 4.97 eV", "formation_energy_in_r2scan_ev": -1.9, "correction_included_in_hse06_ev": 0.05, "bonds_of_the_added_Zr": "O at 1.94, O at 2.04, O at 2.18, O at 2.19, O at 2.31, O at 2.44, O at 2.76 Å", "unpaired_electrons_tried_in_either_method": [0], "starts": {"HSE06": 1, "r²SCAN": 10}, "largest_force_ev_per_angstrom": 0.035, "relaxed_positions_of_atoms_that_moved_over_0.15_angstrom": {"La1": [2.96, 0.47, 9.13], "La3": [2.1, 6.83, 6.03], "La5": [11.13, 7.48, 8.73], "La9": [7.76, 5.43, 3.92], "La11": [8.4, 6.96, 11.59], "La13": [5.07, 5.35, 8.79], "La16": [0.87, 3.48, 7.36], "O23": [3.86, 8.5, 0.18], "O26": [5.18, 1.21, 6.53], "O27": [6.95, 0.59, 4.46], "O28": [9.01, 9.05, 4.66], "O29": [3.25, 7.31, 8.89], "O30": [2.33, 10.5, -0.1], "O31": [4.78, 9.5, 6.57], "O37": [3.01, 4.9, 10.09], "O41": [4.4, 11.54, 4.18], "O44": [10.77, 5.66, 3.32], "O45": [1.19, 7.44, 2.83], "O46": [10.55, 9.6, 6.74], "O52": [6.88, 11.2, 6.77], "O53": [10.54, 2.73, 6.87], "O54": [5.23, 10.95, 8.86], "O57": [8.82, 7.67, 6.88], "O58": [2.37, 10.66, 8.27], "O60": [6.39, 3.37, 8.96], "O62": [1.18, 7.02, 10.35], "O63": [0.52, 4.89, 5.47], "O67": [4.75, 10.84, 1.1], "O68": [2.78, 1.26, 5.39], "O69": [0.75, 1.04, 7.74], "O70": [4.22, 5.58, 6.49], "O71": [7.14, 6.26, 8.23], "O76": [6.6, 8.55, 11.52], "O77": [1.17, 8.42, 7.61], "O79": [3.16, 2.5, 7.63], "O80": [4.26, 3.31, 5.27], "O82": [7.9, 1.33, 6.65], "O83": [5.49, 6.37, 10.79], "O86": [6.63, 4.44, 5.89], "Si90": [5.8, 10.16, 7.57], "Si96": [2.23, 6.14, 9.45], "Si97": [3.45, 9.92, 0.92], "Si108": [5.09, 4.69, 5.46], "Si109": [6.59, 0.61, 6.02], "Zr110": [2.03, 9.07, 9.33]}}, {"charge": "0", "unpaired_electrons": 1, "carriers": "on or beside the defect", "lowest_of_the_charges_tried_at_fermi_levels": "above 4.97 eV and below 5.79 eV", "formation_energy_in_r2scan_ev": 2.27, "bonds_of_the_added_Zr": "O at 2.04, O at 2.16, O at 2.17, O at 2.26, O at 2.54, O at 2.58, O at 2.66 Å", "atoms_with_most_spin": [{"atom": "Zr110", "spin": 0.65}], "other_minima": [{"uncorrected_energy_over_this_in_hse06_ev": 0.17, "unpaired_electrons": 1, "carriers": "some trapped elsewhere in the film"}, {"uncorrected_energy_over_this_in_hse06_ev": 0.22, "unpaired_electrons": 1}, {"uncorrected_energy_over_this_in_hse06_ev": 0.25, "unpaired_electrons": 1}], "unpaired_electrons_tried_in_either_method": [1], "starts": {"HSE06": 4, "r²SCAN": 11}, "largest_force_ev_per_angstrom": 0.017, "relaxed_positions_of_atoms_that_moved_over_0.15_angstrom": {"La1": [2.9, 0.4, 9.14], "La3": [2.04, 6.83, 5.93], "La6": [0.49, 5.78, 1.6], "La9": [7.77, 5.42, 3.91], "La10": [1.09, 10.57, 6.35], "La13": [5.05, 5.33, 8.75], "La16": [0.88, 3.47, 7.39], "O23": [3.83, 8.52, 0.15], "O26": [5.17, 1.18, 6.51], "O27": [6.95, 0.58, 4.45], "O28": [9.02, 9.01, 4.64], "O29": [3.24, 7.19, 8.94], "O30": [2.36, 10.65, 0.01], "O31": [4.8, 9.49, 6.58], "O38": [4.82, 1.76, 10.55], "O39": [10.44, 5.7, 11.03], "O41": [4.4, 11.55, 4.18], "O44": [10.67, 5.63, 3.36], "O45": [1.13, 7.39, 3.02], "O49": [9.51, 4.85, 5.49], "O52": [6.89, 11.18, 6.76], "O53": [10.53, 2.72, 6.89], "O54": [5.25, 10.94, 8.86], "O58": [2.31, 10.69, 8.28], "O60": [6.37, 3.34, 8.97], "O62": [1.19, 6.82, 10.47], "O63": [0.48, 4.83, 5.45], "O67": [4.8, 10.77, 1.18], "O68": [2.77, 1.27, 5.37], "O69": [0.74, 1.06, 7.75], "O70": [4.18, 5.57, 6.46], "O75": [10.88, 7.22, 5.55], "O79": [3.17, 2.5, 7.61], "O80": [4.3, 3.29, 5.26], "O81": [2.75, 9.53, 2.38], "O82": [7.9, 1.32, 6.65], "O86": [6.62, 4.48, 5.91], "O87": [8.27, 7.48, 2.73], "Si90": [5.82, 10.15, 7.58], "Si97": [3.46, 9.92, 0.94], "Si106": [10.85, 5.62, 4.95], "Si108": [5.08, 4.7, 5.45], "Si109": [6.59, 0.6, 6.02], "Zr110": [2.08, 8.97, 9.34]}}, {"charge": "−1", "unpaired_electrons": 2, "carriers": "on or beside the defect", "lowest_of_the_charges_tried_at_fermi_levels": "above 5.79 eV", "formation_energy_in_r2scan_ev": 7.2, "correction_included_in_hse06_ev": 0.17, "bonds_of_the_added_Zr": "O at 2.06, O at 2.14, O at 2.21, O at 2.54, O at 2.64 Å", "atoms_with_most_spin": [{"atom": "Zr110", "spin": 1.25}, {"atom": "La5", "spin": 0.17, "from_the_added_atom_angstrom": 3.3, "bonds": "O at 2.37, O at 2.45, O at 2.49, O at 2.54, O at 2.55, O at 2.62, O at 3.00 Å"}], "other_minima": [{"uncorrected_energy_over_this_in_hse06_ev": -0.49, "unpaired_electrons": 2, "carriers": "some trapped elsewhere in the film"}, {"uncorrected_energy_over_this_in_hse06_ev": 0.05, "unpaired_electrons": 0}], "unpaired_electrons_tried_in_either_method": [0, 2], "starts": {"HSE06": 3, "r²SCAN": 19}, "largest_force_ev_per_angstrom": 0.021, "relaxed_positions_of_atoms_that_moved_over_0.15_angstrom": {"La1": [2.84, 0.47, 9.15], "La2": [9.37, 11.11, 7.81], "La3": [2.02, 6.83, 5.88], "La5": [11.45, 7.59, 8.94], "La6": [0.46, 5.77, 1.68], "La7": [6.65, 10.9, 10.72], "La8": [9.5, 10.44, 2.49], "La10": [1.15, 10.59, 6.34], "La11": [8.35, 6.94, 11.49], "La12": [9.28, 1.64, 4.52], "La13": [5.18, 5.49, 8.66], "La15": [0.8, 11.85, 1.83], "La16": [0.88, 3.51, 7.42], "O21": [7.09, 0.93, 9.59], "O23": [3.99, 8.61, 0.08], "O24": [1.65, 11.84, 4.05], "O25": [6.78, 7.52, 4.74], "O26": [5.21, 1.17, 6.49], "O27": [7.03, 0.49, 4.54], "O28": [9.16, 8.91, 4.44], "O29": [3.4, 7.07, 9.07], "O31": [4.88, 9.52, 6.55], "O32": [6.81, 9.05, 8.38], "O34": [6.99, 9.78, 3.37], "O36": [12.01, 10.05, 2.87], "O37": [3.22, 4.66, 10.08], "O39": [10.45, 5.72, 11.06], "O41": [4.37, 11.5, 4.2], "O42": [10.81, 11.26, 0.51], "O44": [10.59, 5.64, 3.43], "O45": [1.1, 7.32, 3.21], "O46": [10.79, 9.75, 6.32], "O49": [9.47, 4.84, 5.56], "O52": [6.99, 11.19, 6.91], "O53": [10.53, 2.76, 6.95], "O54": [5.16, 11.02, 8.83], "O57": [8.76, 8.34, 6.89], "O58": [2.3, 10.77, 8.27], "O59": [1.51, 5.6, 8.18], "O60": [6.32, 3.45, 8.99], "O61": [11.0, 12.38, 6.5], "O62": [1.28, 6.58, 10.58], "O63": [0.46, 4.81, 5.46], "O64": [8.9, 10.83, 10.1], "O68": [2.76, 1.18, 5.41], "O70": [4.19, 5.55, 6.41], "O71": [7.29, 6.33, 7.99], "O72": [11.07, 9.91, 9.26], "O73": [9.95, 8.83, 0.57], "O75": [10.82, 7.16, 5.69], "O76": [6.69, 8.72, 11.6], "O78": [3.07, 1.26, 2.64], "O79": [3.18, 2.47, 7.6], "O80": [4.25, 3.25, 5.22], "O81": [2.77, 9.39, 2.34], "O82": [7.96, 1.37, 6.69], "O83": [5.78, 6.55, 10.67], "O86": [6.59, 4.39, 5.86], "O87": [8.26, 7.44, 2.63], "O89": [10.55, 5.27, 8.42], "Si90": [5.82, 10.17, 7.63], "Si92": [7.69, 8.41, 3.79], "Si95": [10.31, 10.18, 10.65], "Si96": [2.35, 5.92, 9.57], "Si98": [6.25, 2.23, 10.05], "Si100": [7.89, 7.8, 8.17], "Si101": [5.3, 7.66, 0.5], "Si106": [10.81, 5.61, 5.02], "Si107": [9.94, 8.52, 5.81], "Si108": [5.07, 4.64, 5.4], "Si109": [6.67, 0.58, 6.12], "Zr110": [2.44, 8.98, 9.26]}}]}